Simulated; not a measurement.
{"formula": "KAlGeO4", "space_group": "P6_3", "property": "relaxed structure and formation energy", "method": {"name": "r²SCAN", "program": "dft", "known_error": "On oxides and halides in our tests, it missed measured formation enthalpies by 0.07 eV per atom and volumes by 1% on average. Its competing phases and elements may have used any of our builds. Put on one zero, their energies agreed within 0.13 meV per atom in nine of ten, but about one magnetic run in fifty ended in another state."}, "notes": ["A learned potential took the relaxation's first steps, and DFT finished it. No distortion of lower symmetry was looked for, except any that an order of spins or orbitals brings, so the crystal may be unstable against one.", "The hull is built from a list of measured and predicted phases of these elements, in the same method. Most of those were relaxed by a learned potential and then loosely by DFT, which in a few left the potential's cell as it was.", "A label such as O1 counts that element's sites, in the structure's order.", "The formation energy is relative to bcc K, fcc Al, diamond Ge and O₂ molecules.", "The gap in r²SCAN is typically 20 to 30% too narrow, by our tests."], "values": {"formation_energy_eV_per_atom": -2.466, "energy_above_hull_meV_per_atom": 11, "cohesive_energy_eV_per_atom": 5.28, "band_gap_eV": 4.55, "gap_is_direct": false, "least_direct_gap_eV": 4.65, "density_g_per_cm3": 3.14, "volume_Å3_per_atom": 15.32, "magnetic_order": "none", "dimensions_of_bonding": 3, "is_polar": true, "nearest_neighbours_Å": {"Al–O": 1.73, "Ge–O": 1.73, "K–O": 2.95}, "neighbours": {"K": "9 O (3 at 2.95, 3 at 2.97 and 3 at 3.02 Å)", "Al": "4 O (1 at 1.73 and 3 at 1.75 Å) [AlO₄ tetrahedron]", "Ge": "4 O (1 at 1.73 and 3 at 1.74 Å) [GeO₄ tetrahedron]", "O1": "1 Al at 1.73 Å, 1 Ge at 1.73 Å (Al–O–Ge 180°) and 3 K at 3.02 Å", "O2": "1 Ge at 1.74 Å, 1 Al at 1.75 Å (Ge–O–Al 133°) and 2 K at 2.95 and 2.97 Å"}, "shortest_distances_of_other_pairs_Å": {"Al–Ge": 3.2, "K–Al": 3.47, "K–Ge": 3.49}, "lowest_mixture_of_other_formulas": [{"formula": "K2Ge4O9", "space_group": "P-3c1", "share_of_atoms": 0.357, "formation_energy_eV_per_atom": -1.929}, {"formula": "KAl3Ge2O9", "space_group": "P6_3/mmc", "share_of_atoms": 0.357, "formation_energy_eV_per_atom": -2.63, "structure_is_by_analogy": true}, {"formula": "KAlO2", "space_group": "Pbca", "share_of_atoms": 0.286, "formation_energy_eV_per_atom": -2.811, "structure_is_from": "the Materials Project"}], "energy_above_that_mixture_meV_per_atom": -34}, "structure": {"cell": {"a": 5.234, "c": 9.041}, "sites": [["K", "2a", 0, 0, 0], ["Al", "2b", "1/3", "2/3", 0.1897], ["Ge", "2b", "1/3", "2/3", 0.8061], ["O", "2b", "1/3", "2/3", 0.998], ["O", "6c", -0.0008, 0.3658, 0.2485]], "relaxed_in": "r²SCAN", "before_relaxation": {"source": "a calculated one from the Open Quantum Materials Database", "space_group": "P6_3", "cell": {"a": 5.168, "c": 8.969}, "sites": [["K", "2a", 0, 0, 0], ["Al", "2b", "1/3", "2/3", 0.1916], ["Ge", "2b", "1/3", "2/3", 0.8058], ["O", "2b", "1/3", "2/3", 0.9993], ["O", "6c", 0, 0.3528, 0.2493]]}}, "notes_on_the_results": {"notes": ["Through its 4 O, Al shares corners with 4 Ge. Through its 4 O, Ge shares corners with 4 Al. That count leaves out K.", "The crystal lies 11 meV per atom above another structure of this formula, one from the Materials Project in space group P6_3 too but with its atoms arranged differently. That structure has a formation energy of −2.477 eV per atom and 15.1 Å³ per atom, and is listed with 168 atoms in its primitive cell. On its own mesh of k-points, that structure's gap is 4.8 eV in r²SCAN.", "No moments survive from a start with parallel spins.", "The band gap is indirect, from a point near k = (0, 0, 0.3) to Γ. At their nearest, the two edges' k-points lie 0.21 Å⁻¹ apart. The least direct gap lies at a point near k = (0, 0, 0.07). Here k is in the reciprocal axes of the conventional cell."]}, "run_times": {"relaxation_and_ground_state": ["The learned potential PET-MAD, first guess at the structure, which DFT may not use (14 atoms): 12 s on 4 vCPUs (Intel Xeon).", "r²SCAN single point, 2 runs (14 atoms): 10 s (75 k-points, spin-polarised) and 14 s (196 k-points) on 4 vCPUs (AMD EPYC).", "r²SCAN relaxation (14 atoms, 75 k-points, 5 steps): 10 s on 4 vCPUs (AMD EPYC).", "r²SCAN single point with band energies, 3 runs (14 atoms, 75 k-points): from 7 s (bands at 9 k-points) to 20 s (bands at 61 k-points) on 4 vCPUs, summing to 35 s.", "Together these used 5.4 vCPU-minutes."]}}